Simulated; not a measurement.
{"series": "On bare Cu₂O(111), one Cu atom takes 1 of an anionic ligand", "what_changes": "the ligand", "about": "These values are gathered from the members' own records, and the series may have further members that aren't given here. A pair of members is compared in the methods that have both. The methods disagree on it if two put it in opposite orders, each by more than any stated margin, and it's otherwise too close to tell if one is within that margin. Signs are counted likewise. A percentage is null where the mean size is within the margin. Agreement between methods doesn't show that they're right.", "quantities": [{"quantity": "the energy to take up the last ligand from its acid, in eV", "methods_and_checks": ["A model of a step in thermal atomic layer etching. Materials and reagents are varied systematically, so this pair needn't be a known or workable etch. Each value is the energy of its equation's right side less the left, so a large positive one is a very unfavourable step. What isn't in square brackets is a gas. Each gas is the one written molecule, though some would condense or form dimers, as those of Al and Ga do strongly. Plane-wave PAW DFT, with no zero-point terms. Learned potentials proposed the structures, r²SCAN+rVV10 converged them, and any other method is a single point on those. RPBE has no dispersion term, so can put a state that dispersion binds, as it does a large adsorbed molecule, far too high. This sort missed our check against whether acetylacetone etches oxide powders continuously, a little or not at all, which tests only an order. Over 9 cases, the energy of an atom's whole removal from one flat face in r²SCAN+rVV10 put 7 of 20 like pairs (35%) in the measured order, where the mark was 75% and chance gives 50%. So these energies alone don't tell which oxides an acid etches. No other acid was tested. Split afterwards, 4 of 6 pairs of one valence were right, but only 3 of the other 14. The likely reason is that these energies lack the entropy of the gas that is used up, and so favour a metal that takes more ligands. With two or more ligands on the atom, one search alone can miss a far lower form. "], "members": [{"member": "CF₃COO", "note": "[surface] + CF₃COOH → [Cu with 1 CF₃COO, 1 H]. Its own record lists a doubt.", "r²SCAN+rVV10": -1.68, "HSE06-D3(BJ)": -1.84, "rev-vdW-DF2": -1.48, "RPBE": -0.87}, {"member": "CH₃COO", "note": "[surface] + CH₃COOH → [Cu with 1 CH₃COO, 1 H]. In r²SCAN+rVV10 another spin of the surface lies within 0.3 eV, which the other methods didn't calculate and may prefer. With 1 CH₃COO, 1 of the surface's own O has changed site. That state's energy includes this, on which the methods can differ much. In the surface with 1 CH₃COO on its Cu atom and 1 H on its O atoms, the gap has all but closed in r²SCAN+rVV10, and the methods can differ much over that. By DFT, the surface with 1 CH₃COO on its Cu atom and 1 H on its O atoms is metastable by about 0.2 eV. Its own record lists a doubt.", "r²SCAN+rVV10": -1.46, "HSE06-D3(BJ)": -0.49, "rev-vdW-DF2": -1.18, "RPBE": -0.79}, {"member": "HCOO", "note": "[surface] + HCOOH → [Cu with 1 HCOO, 1 H]. Its own record lists a doubt.", "r²SCAN+rVV10": -1.58, "HSE06-D3(BJ)": -1.69, "rev-vdW-DF2": -1.39, "RPBE": -0.81}, {"member": "Me₂amd", "note": "One of its states wasn't found as a sound minimum, though it may have one."}, {"member": "OCH₃", "note": "[surface] + CH₃OH → [Cu with 1 OCH₃, 1 H]. With 1 OCH₃, 1 of the surface's own O has changed site. That state's energy includes this, on which the methods can differ much. In the surface with 1 OCH₃ on its Cu atom and 1 H on its O atoms, the gap has all but closed in r²SCAN+rVV10, and the methods can differ much over that. HSE06-D3(BJ), RPBE and rev-vdW-DF2 are less sure here. Its own record lists a doubt.", "r²SCAN+rVV10": -0.73, "HSE06-D3(BJ)": 0.4, "rev-vdW-DF2": -0.47, "RPBE": -0.06}, {"member": "acac", "note": "[surface] + Hacac → [Cu with 1 acac, 1 H]. acac is acetylacetonate. Its own record lists a doubt.", "r²SCAN+rVV10": -1.44, "HSE06-D3(BJ)": -1.31, "rev-vdW-DF2": -0.99, "RPBE": 0.18}, {"member": "acnac", "note": "[surface] + Hacnac → [Cu with 1 acnac, 1 H]. With 1 acnac, 1 of the surface's own O has changed site. That state's energy includes this, on which the methods can differ much. In the surface with 1 acnac on its Cu atom and 1 H on its O atoms, the gap has all but closed in r²SCAN+rVV10, and the methods can differ much over that. acnac is 4-iminopent-2-en-2-olate. Its own record lists a doubt.", "r²SCAN+rVV10": -1.55, "HSE06-D3(BJ)": -0.72, "rev-vdW-DF2": -1.12, "RPBE": -0.1}, {"member": "hfac", "note": "[surface] + Hhfac → [Cu with 1 hfac, 1 H]. hfac is hexafluoroacetylacetonate. Its own record lists a doubt.", "r²SCAN+rVV10": -1.71, "HSE06-D3(BJ)": -1.58, "rev-vdW-DF2": -1.22, "RPBE": -0.04}, {"member": "tfac", "note": "[surface] + Htfac → [Cu with 1 tfac, 1 H]. tfac is trifluoroacetylacetonate. Its own record lists a doubt.", "r²SCAN+rVV10": -1.58, "HSE06-D3(BJ)": -1.47, "rev-vdW-DF2": -1.1, "RPBE": 0.09}], "agreement": {"margin": 0.03, "all methods but RPBE": {"on_each_member's_sign": {"agree": 7, "disagree": 1}, "on_each_pair's_order": {"agree": 19, "disagree": 5, "too_close_to_tell": 4}}, "all methods": {"on_each_member's_sign": {"agree": 5, "disagree": 3}, "on_each_pair's_order": {"agree": 13, "disagree": 10, "too_close_to_tell": 5}}, "HSE06-D3(BJ) against r²SCAN+rVV10": {"on_each_member's_sign": {"agree": 7, "disagree": 1}, "on_each_pair's_order": {"agree": 21, "disagree": 2, "too_close_to_tell": 5}, "mean_difference": 0.379, "mean_absolute_difference_as_percent_of_the_mean_size": 30.4, "mean_absolute_difference_in_changes_between_members_as_percent_of_their_mean_size": 196.3}, "rev-vdW-DF2 against r²SCAN+rVV10": {"on_each_member's_sign": {"agree": 8, "disagree": 0}, "on_each_pair's_order": {"agree": 20, "disagree": 3, "too_close_to_tell": 5}, "mean_difference": 0.348, "mean_absolute_difference_as_percent_of_the_mean_size": 23.7, "mean_absolute_difference_in_changes_between_members_as_percent_of_their_mean_size": 49.9}, "RPBE against r²SCAN+rVV10": {"on_each_member's_sign": {"agree": 6, "disagree": 2}, "on_each_pair's_order": {"agree": 14, "disagree": 7, "too_close_to_tell": 7}, "mean_difference": 1.17, "mean_absolute_difference_as_percent_of_the_mean_size": 79.5, "mean_absolute_difference_in_changes_between_members_as_percent_of_their_mean_size": 179.8}}}, {"quantity": "the energy for the atom to leave with its ligands, in eV", "methods_and_checks": ["A model of a step in thermal atomic layer etching. Materials and reagents are varied systematically, so this pair needn't be a known or workable etch. Each value is the energy of its equation's right side less the left, so a large positive one is a very unfavourable step. What isn't in square brackets is a gas. Each gas is the one written molecule, though some would condense or form dimers, as those of Al and Ga do strongly. Plane-wave PAW DFT, with no zero-point terms. Learned potentials proposed the structures, r²SCAN+rVV10 converged them, and any other method is a single point on those. RPBE has no dispersion term, so can put a state that dispersion binds, as it does a large adsorbed molecule, far too high. This sort missed our check against whether acetylacetone etches oxide powders continuously, a little or not at all, which tests only an order. Over 9 cases, the energy of an atom's whole removal from one flat face in r²SCAN+rVV10 put 7 of 20 like pairs (35%) in the measured order, where the mark was 75% and chance gives 50%. So these energies alone don't tell which oxides an acid etches. No other acid was tested. Split afterwards, 4 of 6 pairs of one valence were right, but only 3 of the other 14. The likely reason is that these energies lack the entropy of the gas that is used up, and so favour a metal that takes more ligands. With two or more ligands on the atom, one search alone can miss a far lower form. "], "members": [{"member": "CF₃COO", "note": "[Cu with 1 CF₃COO, 1 H] → [vacancy, 1 H] + Cu(CF₃COO). Around the vacancy, 1 of the surface's own O has changed site. That state's energy includes this, on which the methods can differ much. In the surface without its Cu atom and with 1 H in its place, the gap has all but closed in r²SCAN+rVV10, and the methods can differ much over that. In r²SCAN+rVV10 the vacancy can heal by 0.2 eV. RPBE and rev-vdW-DF2 are less sure here. Its own record lists a doubt.", "r²SCAN+rVV10": 3.96, "HSE06-D3(BJ)": 4.77, "rev-vdW-DF2": 3.47, "RPBE": 2.32}, {"member": "CH₃COO", "note": "[Cu with 1 CH₃COO, 1 H] → [vacancy, 1 H] + Cu(CH₃COO). In r²SCAN+rVV10 another spin of the surface lies within 0.3 eV, which the other methods didn't calculate and may prefer. With 1 CH₃COO, 1 of the surface's own O has changed site. That state's energy includes this, on which the methods can differ much. In the surface with 1 CH₃COO on its Cu atom and 1 H on its O atoms, the gap has all but closed in r²SCAN+rVV10, and the methods can differ much over that. Around the vacancy, 1 of the surface's own O has changed site. That state's energy includes this, on which the methods can differ much. In the surface without its Cu atom and with 1 H in its place, the gap has all but closed in r²SCAN+rVV10, and the methods can differ much over that. By DFT, the surface with 1 CH₃COO on its Cu atom and 1 H on its O atoms is metastable by about 0.2 eV. In r²SCAN+rVV10 the vacancy can heal by 0.2 eV. RPBE and rev-vdW-DF2 are less sure here. Its own record lists a doubt.", "r²SCAN+rVV10": 3.87, "HSE06-D3(BJ)": 3.57, "rev-vdW-DF2": 3.28, "RPBE": 2.37}, {"member": "HCOO", "note": "[Cu with 1 HCOO, 1 H] → [vacancy, 1 H] + Cu(HCOO). Around the vacancy, 1 of the surface's own O has changed site. That state's energy includes this, on which the methods can differ much. In the surface without its Cu atom and with 1 H in its place, the gap has all but closed in r²SCAN+rVV10, and the methods can differ much over that. In r²SCAN+rVV10 the vacancy can heal by 0.2 eV. RPBE and rev-vdW-DF2 are less sure here. Its own record lists a doubt.", "r²SCAN+rVV10": 3.94, "HSE06-D3(BJ)": 4.72, "rev-vdW-DF2": 3.45, "RPBE": 2.33}, {"member": "Me₂amd", "note": "One of its states wasn't found as a sound minimum, though it may have one."}, {"member": "OCH₃", "note": "[Cu with 1 OCH₃, 1 H] → [vacancy, 1 H] + Cu(OCH₃). With 1 OCH₃, 1 of the surface's own O has changed site. That state's energy includes this, on which the methods can differ much. In the surface with 1 OCH₃ on its Cu atom and 1 H on its O atoms, the gap has all but closed in r²SCAN+rVV10, and the methods can differ much over that. Around the vacancy, 1 of the surface's own O has changed site. That state's energy includes this, on which the methods can differ much. In the surface without its Cu atom and with 1 H in its place, the gap has all but closed in r²SCAN+rVV10, and the methods can differ much over that. In r²SCAN+rVV10 the vacancy can heal by 0.2 eV. HSE06-D3(BJ), RPBE and rev-vdW-DF2 are less sure here. Its own record lists a doubt.", "r²SCAN+rVV10": 3.69, "HSE06-D3(BJ)": 3.35, "rev-vdW-DF2": 3.01, "RPBE": 2.04}, {"member": "acac", "note": "[Cu with 1 acac, 1 H] → [vacancy, 1 H] + Cu(acac). Around the vacancy, 1 of the surface's own O has changed site. That state's energy includes this, on which the methods can differ much. In the surface without its Cu atom and with 1 H in its place, the gap has all but closed in r²SCAN+rVV10, and the methods can differ much over that. In r²SCAN+rVV10 the vacancy can heal by 0.2 eV. RPBE and rev-vdW-DF2 are less sure here. Its own record lists a doubt.", "r²SCAN+rVV10": 3.18, "HSE06-D3(BJ)": 3.91, "rev-vdW-DF2": 2.52, "RPBE": 0.91}, {"member": "acnac", "note": "[Cu with 1 acnac, 1 H] → [vacancy, 1 H] + Cu(acnac). With 1 acnac, 1 of the surface's own O has changed site. That state's energy includes this, on which the methods can differ much. In the surface with 1 acnac on its Cu atom and 1 H on its O atoms, the gap has all but closed in r²SCAN+rVV10, and the methods can differ much over that. Around the vacancy, 1 of the surface's own O has changed site. That state's energy includes this, on which the methods can differ much. In the surface without its Cu atom and with 1 H in its place, the gap has all but closed in r²SCAN+rVV10, and the methods can differ much over that. In r²SCAN+rVV10 the vacancy can heal by 0.2 eV. RPBE and rev-vdW-DF2 are less sure here. Its own record lists a doubt.", "r²SCAN+rVV10": 3.15, "HSE06-D3(BJ)": 3.21, "rev-vdW-DF2": 2.5, "RPBE": 1.07}, {"member": "hfac", "note": "[Cu with 1 hfac, 1 H] → [vacancy, 1 H] + Cu(hfac). Around the vacancy, 1 of the surface's own O has changed site. That state's energy includes this, on which the methods can differ much. In the surface without its Cu atom and with 1 H in its place, the gap has all but closed in r²SCAN+rVV10, and the methods can differ much over that. In r²SCAN+rVV10 the vacancy can heal by 0.2 eV. RPBE and rev-vdW-DF2 are less sure here. Its own record lists a doubt.", "r²SCAN+rVV10": 3.24, "HSE06-D3(BJ)": 3.96, "rev-vdW-DF2": 2.55, "RPBE": 0.93}, {"member": "tfac", "note": "[Cu with 1 tfac, 1 H] → [vacancy, 1 H] + Cu(tfac). Around the vacancy, 1 of the surface's own O has changed site. That state's energy includes this, on which the methods can differ much. In the surface without its Cu atom and with 1 H in its place, the gap has all but closed in r²SCAN+rVV10, and the methods can differ much over that. In r²SCAN+rVV10 the vacancy can heal by 0.2 eV. RPBE and rev-vdW-DF2 are less sure here. Its own record lists a doubt.", "r²SCAN+rVV10": 3.26, "HSE06-D3(BJ)": 3.99, "rev-vdW-DF2": 2.57, "RPBE": 0.94}], "agreement": {"margin": 0.03, "all methods but RPBE": {"on_each_member's_sign": {"agree": 8, "disagree": 0}, "on_each_pair's_order": {"agree": 18, "disagree": 6, "too_close_to_tell": 4}}, "all methods": {"on_each_member's_sign": {"agree": 8, "disagree": 0}, "on_each_pair's_order": {"agree": 13, "disagree": 11, "too_close_to_tell": 4}}, "HSE06-D3(BJ) against r²SCAN+rVV10": {"on_each_member's_sign": {"agree": 8, "disagree": 0}, "on_each_pair's_order": {"agree": 19, "disagree": 6, "too_close_to_tell": 3}, "mean_difference": 0.399, "mean_absolute_difference_as_percent_of_the_mean_size": 15.8, "mean_absolute_difference_in_changes_between_members_as_percent_of_their_mean_size": 131.2}, "rev-vdW-DF2 against r²SCAN+rVV10": {"on_each_member's_sign": {"agree": 8, "disagree": 0}, "on_each_pair's_order": {"agree": 24, "disagree": 0, "too_close_to_tell": 4}, "mean_difference": -0.618, "mean_absolute_difference_as_percent_of_the_mean_size": 17.5, "mean_absolute_difference_in_changes_between_members_as_percent_of_their_mean_size": 22.7}, "RPBE against r²SCAN+rVV10": {"on_each_member's_sign": {"agree": 8, "disagree": 0}, "on_each_pair's_order": {"agree": 19, "disagree": 4, "too_close_to_tell": 5}, "mean_difference": -1.92, "mean_absolute_difference_as_percent_of_the_mean_size": 54.4, "mean_absolute_difference_in_changes_between_members_as_percent_of_their_mean_size": 98.0}}}, {"quantity": "the energy of the whole removal from this site, in eV", "methods_and_checks": ["A model of a step in thermal atomic layer etching. Materials and reagents are varied systematically, so this pair needn't be a known or workable etch. Each value is the energy of its equation's right side less the left, so a large positive one is a very unfavourable step. What isn't in square brackets is a gas. Each gas is the one written molecule, though some would condense or form dimers, as those of Al and Ga do strongly. Plane-wave PAW DFT, with no zero-point terms. Learned potentials proposed the structures, r²SCAN+rVV10 converged them, and any other method is a single point on those. RPBE has no dispersion term, so can put a state that dispersion binds, as it does a large adsorbed molecule, far too high. This sort missed our check against whether acetylacetone etches oxide powders continuously, a little or not at all, which tests only an order. Over 9 cases, the energy of an atom's whole removal from one flat face in r²SCAN+rVV10 put 7 of 20 like pairs (35%) in the measured order, where the mark was 75% and chance gives 50%. So these energies alone don't tell which oxides an acid etches. No other acid was tested. Split afterwards, 4 of 6 pairs of one valence were right, but only 3 of the other 14. The likely reason is that these energies lack the entropy of the gas that is used up, and so favour a metal that takes more ligands. With two or more ligands on the atom, one search alone can miss a far lower form. "], "members": [{"member": "CF₃COO", "note": "[surface] + CF₃COOH → [vacancy, 1 H] + Cu(CF₃COO). Around the vacancy, 1 of the surface's own O has changed site. That state's energy includes this, on which the methods can differ much. In the surface without its Cu atom and with 1 H in its place, the gap has all but closed in r²SCAN+rVV10, and the methods can differ much over that. In r²SCAN+rVV10 the vacancy can heal by 0.2 eV. RPBE and rev-vdW-DF2 are less sure here. Its own record lists a doubt.", "r²SCAN+rVV10": 2.28, "HSE06-D3(BJ)": 2.92, "rev-vdW-DF2": 2.0, "RPBE": 1.45}, {"member": "CH₃COO", "note": "[surface] + CH₃COOH → [vacancy, 1 H] + Cu(CH₃COO). Around the vacancy, 1 of the surface's own O has changed site. That state's energy includes this, on which the methods can differ much. In the surface without its Cu atom and with 1 H in its place, the gap has all but closed in r²SCAN+rVV10, and the methods can differ much over that. In r²SCAN+rVV10 the vacancy can heal by 0.2 eV. RPBE and rev-vdW-DF2 are less sure here. Its own record lists a doubt.", "r²SCAN+rVV10": 2.41, "HSE06-D3(BJ)": 3.08, "rev-vdW-DF2": 2.11, "RPBE": 1.58}, {"member": "HCOO", "note": "[surface] + HCOOH → [vacancy, 1 H] + Cu(HCOO). Around the vacancy, 1 of the surface's own O has changed site. That state's energy includes this, on which the methods can differ much. In the surface without its Cu atom and with 1 H in its place, the gap has all but closed in r²SCAN+rVV10, and the methods can differ much over that. In r²SCAN+rVV10 the vacancy can heal by 0.2 eV. RPBE and rev-vdW-DF2 are less sure here. Its own record lists a doubt.", "r²SCAN+rVV10": 2.36, "HSE06-D3(BJ)": 3.03, "rev-vdW-DF2": 2.06, "RPBE": 1.52}, {"member": "Me₂amd", "note": "[surface] + H(Me₂amd) → [vacancy, 1 H] + Cu(Me₂amd). Around the vacancy, 1 of the surface's own O has changed site. That state's energy includes this, on which the methods can differ much. In the surface without its Cu atom and with 1 H in its place, the gap has all but closed in r²SCAN+rVV10, and the methods can differ much over that. In r²SCAN+rVV10 the vacancy can heal by 0.2 eV. RPBE and rev-vdW-DF2 are less sure here. Its own record lists a doubt.", "r²SCAN+rVV10": 2.58, "HSE06-D3(BJ)": 3.3, "rev-vdW-DF2": 2.25, "RPBE": 1.78}, {"member": "OCH₃", "note": "[surface] + CH₃OH → [vacancy, 1 H] + Cu(OCH₃). Around the vacancy, 1 of the surface's own O has changed site. That state's energy includes this, on which the methods can differ much. In the surface without its Cu atom and with 1 H in its place, the gap has all but closed in r²SCAN+rVV10, and the methods can differ much over that. In r²SCAN+rVV10 the vacancy can heal by 0.2 eV. RPBE and rev-vdW-DF2 are less sure here. Its own record lists a doubt.", "r²SCAN+rVV10": 2.96, "HSE06-D3(BJ)": 3.75, "rev-vdW-DF2": 2.54, "RPBE": 1.98}, {"member": "acac", "note": "[surface] + Hacac → [vacancy, 1 H] + Cu(acac). Around the vacancy, 1 of the surface's own O has changed site. That state's energy includes this, on which the methods can differ much. In the surface without its Cu atom and with 1 H in its place, the gap has all but closed in r²SCAN+rVV10, and the methods can differ much over that. In r²SCAN+rVV10 the vacancy can heal by 0.2 eV. RPBE and rev-vdW-DF2 are less sure here. Its own record lists a doubt.", "r²SCAN+rVV10": 1.74, "HSE06-D3(BJ)": 2.6, "rev-vdW-DF2": 1.53, "RPBE": 1.08}, {"member": "acnac", "note": "[surface] + Hacnac → [vacancy, 1 H] + Cu(acnac). Around the vacancy, 1 of the surface's own O has changed site. That state's energy includes this, on which the methods can differ much. In the surface without its Cu atom and with 1 H in its place, the gap has all but closed in r²SCAN+rVV10, and the methods can differ much over that. In r²SCAN+rVV10 the vacancy can heal by 0.2 eV. RPBE and rev-vdW-DF2 are less sure here. Its own record lists a doubt.", "r²SCAN+rVV10": 1.6, "HSE06-D3(BJ)": 2.5, "rev-vdW-DF2": 1.38, "RPBE": 0.98}, {"member": "hfac", "note": "[surface] + Hhfac → [vacancy, 1 H] + Cu(hfac). Around the vacancy, 1 of the surface's own O has changed site. That state's energy includes this, on which the methods can differ much. In the surface without its Cu atom and with 1 H in its place, the gap has all but closed in r²SCAN+rVV10, and the methods can differ much over that. In r²SCAN+rVV10 the vacancy can heal by 0.2 eV. RPBE and rev-vdW-DF2 are less sure here. Its own record lists a doubt.", "r²SCAN+rVV10": 1.52, "HSE06-D3(BJ)": 2.38, "rev-vdW-DF2": 1.33, "RPBE": 0.89}, {"member": "tfac", "note": "[surface] + Htfac → [vacancy, 1 H] + Cu(tfac). Around the vacancy, 1 of the surface's own O has changed site. That state's energy includes this, on which the methods can differ much. In the surface without its Cu atom and with 1 H in its place, the gap has all but closed in r²SCAN+rVV10, and the methods can differ much over that. In r²SCAN+rVV10 the vacancy can heal by 0.2 eV. RPBE and rev-vdW-DF2 are less sure here. Its own record lists a doubt.", "r²SCAN+rVV10": 1.67, "HSE06-D3(BJ)": 2.52, "rev-vdW-DF2": 1.47, "RPBE": 1.03}], "agreement": {"margin": 0.03, "all methods but RPBE": {"on_each_member's_sign": {"agree": 9, "disagree": 0}, "on_each_pair's_order": {"agree": 35, "disagree": 0, "too_close_to_tell": 1}}, "all methods": {"on_each_member's_sign": {"agree": 9, "disagree": 0}, "on_each_pair's_order": {"agree": 35, "disagree": 0, "too_close_to_tell": 1}}, "HSE06-D3(BJ) against r²SCAN+rVV10": {"on_each_member's_sign": {"agree": 9, "disagree": 0}, "on_each_pair's_order": {"agree": 35, "disagree": 0, "too_close_to_tell": 1}, "mean_difference": 0.773, "mean_absolute_difference_as_percent_of_the_mean_size": 36.4, "mean_absolute_difference_in_changes_between_members_as_percent_of_their_mean_size": 19.6}, "rev-vdW-DF2 against r²SCAN+rVV10": {"on_each_member's_sign": {"agree": 9, "disagree": 0}, "on_each_pair's_order": {"agree": 36, "disagree": 0}, "mean_difference": -0.272, "mean_absolute_difference_as_percent_of_the_mean_size": 12.8, "mean_absolute_difference_in_changes_between_members_as_percent_of_their_mean_size": 14.5}, "RPBE against r²SCAN+rVV10": {"on_each_member's_sign": {"agree": 9, "disagree": 0}, "on_each_pair's_order": {"agree": 36, "disagree": 0}, "mean_difference": -0.759, "mean_absolute_difference_as_percent_of_the_mean_size": 35.7, "mean_absolute_difference_in_changes_between_members_as_percent_of_their_mean_size": 24.3}}}, {"quantity": "the energy of the whole removal from the bulk crystal, in eV", "methods_and_checks": ["A model of a step in thermal atomic layer etching. Materials and reagents are varied systematically, so this pair needn't be a known or workable etch. Each value is the energy of its equation's right side less the left, so a large positive one is a very unfavourable step. What isn't in square brackets is a gas. Each gas is the one written molecule, though some would condense or form dimers, as those of Al and Ga do strongly. Plane-wave PAW DFT, with no zero-point terms. Learned potentials proposed the structures, r²SCAN+rVV10 converged them, and any other method is a single point on those. RPBE has no dispersion term, so can put a state that dispersion binds, as it does a large adsorbed molecule, far too high. This sort missed our check against whether acetylacetone etches oxide powders continuously, a little or not at all, which tests only an order. Over 9 cases, the energy of an atom's whole removal from one flat face in r²SCAN+rVV10 put 7 of 20 like pairs (35%) in the measured order, where the mark was 75% and chance gives 50%. So these energies alone don't tell which oxides an acid etches. No other acid was tested. Split afterwards, 4 of 6 pairs of one valence were right, but only 3 of the other 14. The likely reason is that these energies lack the entropy of the gas that is used up, and so favour a metal that takes more ligands. With two or more ligands on the atom, one search alone can miss a far lower form. "], "members": [{"member": "CF₃COO", "note": "[Cu's share of the crystal] + CF₃COOH → Cu(CF₃COO) + 0.5 H₂O. Its own record lists a doubt.", "r²SCAN+rVV10": 2.56, "HSE06-D3(BJ)": 2.22, "rev-vdW-DF2": 2.2, "RPBE": 1.61}, {"member": "CH₃COO", "note": "[Cu's share of the crystal] + CH₃COOH → Cu(CH₃COO) + 0.5 H₂O. Its own record lists a doubt.", "r²SCAN+rVV10": 2.69, "HSE06-D3(BJ)": 2.38, "rev-vdW-DF2": 2.31, "RPBE": 1.74}, {"member": "HCOO", "note": "[Cu's share of the crystal] + HCOOH → Cu(HCOO) + 0.5 H₂O. Its own record lists a doubt.", "r²SCAN+rVV10": 2.65, "HSE06-D3(BJ)": 2.33, "rev-vdW-DF2": 2.26, "RPBE": 1.69}, {"member": "Me₂amd", "note": "[Cu's share of the crystal] + H(Me₂amd) → Cu(Me₂amd) + 0.5 H₂O. Its own record lists a doubt.", "r²SCAN+rVV10": 2.87, "HSE06-D3(BJ)": 2.6, "rev-vdW-DF2": 2.45, "RPBE": 1.94}, {"member": "OCH₃", "note": "[Cu's share of the crystal] + CH₃OH → Cu(OCH₃) + 0.5 H₂O. Its own record lists a doubt.", "r²SCAN+rVV10": 3.24, "HSE06-D3(BJ)": 3.05, "rev-vdW-DF2": 2.74, "RPBE": 2.14}, {"member": "acac", "note": "[Cu's share of the crystal] + Hacac → Cu(acac) + 0.5 H₂O. Its own record lists a doubt.", "r²SCAN+rVV10": 2.02, "HSE06-D3(BJ)": 1.9, "rev-vdW-DF2": 1.73, "RPBE": 1.25}, {"member": "acnac", "note": "[Cu's share of the crystal] + Hacnac → Cu(acnac) + 0.5 H₂O. Its own record lists a doubt.", "r²SCAN+rVV10": 1.88, "HSE06-D3(BJ)": 1.8, "rev-vdW-DF2": 1.58, "RPBE": 1.14}, {"member": "hfac", "note": "[Cu's share of the crystal] + Hhfac → Cu(hfac) + 0.5 H₂O. Its own record lists a doubt.", "r²SCAN+rVV10": 1.81, "HSE06-D3(BJ)": 1.68, "rev-vdW-DF2": 1.53, "RPBE": 1.06}, {"member": "tfac", "note": "[Cu's share of the crystal] + Htfac → Cu(tfac) + 0.5 H₂O. Its own record lists a doubt.", "r²SCAN+rVV10": 1.96, "HSE06-D3(BJ)": 1.82, "rev-vdW-DF2": 1.67, "RPBE": 1.2}], "agreement": {"margin": 0.03, "all methods but RPBE": {"on_each_member's_sign": {"agree": 9, "disagree": 0}, "on_each_pair's_order": {"agree": 35, "disagree": 0, "too_close_to_tell": 1}}, "all methods": {"on_each_member's_sign": {"agree": 9, "disagree": 0}, "on_each_pair's_order": {"agree": 35, "disagree": 0, "too_close_to_tell": 1}}, "HSE06-D3(BJ) against r²SCAN+rVV10": {"on_each_member's_sign": {"agree": 9, "disagree": 0}, "on_each_pair's_order": {"agree": 35, "disagree": 0, "too_close_to_tell": 1}, "mean_difference": -0.211, "mean_absolute_difference_as_percent_of_the_mean_size": 8.8, "mean_absolute_difference_in_changes_between_members_as_percent_of_their_mean_size": 19.8}, "rev-vdW-DF2 against r²SCAN+rVV10": {"on_each_member's_sign": {"agree": 9, "disagree": 0}, "on_each_pair's_order": {"agree": 36, "disagree": 0}, "mean_difference": -0.357, "mean_absolute_difference_as_percent_of_the_mean_size": 14.8, "mean_absolute_difference_in_changes_between_members_as_percent_of_their_mean_size": 14.4}, "RPBE against r²SCAN+rVV10": {"on_each_member's_sign": {"agree": 9, "disagree": 0}, "on_each_pair's_order": {"agree": 36, "disagree": 0}, "mean_difference": -0.879, "mean_absolute_difference_as_percent_of_the_mean_size": 36.5, "mean_absolute_difference_in_changes_between_members_as_percent_of_their_mean_size": 24.4}}}]}